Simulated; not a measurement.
{"formula": "Li4RhPdCd2", "space_group": "P-4m2", "property": "Bader charges", "method": {"name": "r²SCAN, with Bader's analysis of the density", "program": "our DFT code", "known_error": "In our tests on over 100 crystals, our DFT code's and VASP's mean charges of an element differed by 0.01 e in the median, and by about 0.3 e at most, in perchlorates, where our DFT code's match a calculation with all the electrons."}, "notes": ["A Bader charge is not an oxidation state: in a salt it's usually smaller, and in an alloy it also counts how the atoms share the space.", "Our own script averages the atoms' charges, and gives any maximum of the density on a bond between two like atoms of a non-metal or metalloid to those atoms.", "Electrons between the atoms, as in an electride, count as an atom's unless the density has a maximum there."], "values": {"mean_charges_e": {"Li": 0.85, "Rh": -1.39, "Pd": -1.23, "Cd": -0.4}, "mean_basin_volumes_Å3": {"Li": 3.6, "Rh": 30.0, "Pd": 29.6, "Cd": 25.4}}, "structure": {"cell": {"a": 4.418, "c": 6.401}, "sites": [["Li", "1a", 0, 0, 0], ["Li", "1c", 0.5, 0.5, 0.5], ["Li", "2g", 0, 0.5, 0.2469], ["Rh", "1b", 0.5, 0.5, 0], ["Pd", "1d", 0, 0, 0.5], ["Cd", "2g", 0, 0.5, 0.7563]], "relaxed_in": "r²SCAN", "starting_structure": "a calculated one from the Open Quantum Materials Database"}, "ground_state": {"method": "r²SCAN", "program": "our DFT code", "energy_above_hull_meV_per_atom": 3, "magnetic_order": "none"}, "run_times": {"this_property": ["Our DFT code, r²SCAN single point with Bader charges (8 atoms, 720 k-points): 25 s on 4 vCPUs (Intel Xeon)."]}}